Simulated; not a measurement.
{"formula": "LaY2Al9", "space_group": "R-3m", "property": "Bader charges", "method": {"name": "r²SCAN, with Bader's analysis of the density", "program": "our DFT code", "known_error": "In our tests on over 100 crystals, our DFT code's and VASP's mean charges of an element differed by 0.01 e in the median, and by about 0.3 e at most, in perchlorates, where our DFT code's match a calculation with all the electrons."}, "notes": ["Sites are numbered by element in the order of the structure's list, and are given only where an element's atoms differ by 0.05 e or more.", "A Bader charge is not an oxidation state: in a salt it's usually smaller, and in an alloy it also counts how the atoms share the space.", "Our own script averages the atoms' charges, and gives any maximum of the density on a bond between two like atoms of a non-metal or metalloid to those atoms.", "Electrons between the atoms, as in an electride, count as an atom's unless the density has a maximum there."], "structure": {"cell": {"a": 5.61, "c": 26.34}, "sites": [["La", "3a", 0, 0, 0], ["Y", "6c", 0, 0, 0.1415], ["Al", "3b", 0, 0, 0.5], ["Al", "6c", 0, 0, 0.3357], ["Al", "18h", 0.1631, 0.8369, 0.2492]], "relaxed_in": "r²SCAN", "starting_structure": "a calculated one from the Alexandria database"}, "values": {"mean_charges_e": {"La": 1.19, "Y": 1.4, "Al": -0.44}, "charges_of_unlike_sites_e": {"Al1": -0.53, "Al2": -0.46, "Al3": -0.42}, "mean_basin_volumes_Å3": {"La": 23.6, "Y": 17.2, "Al": 20.1}}, "ground_state": {"method": "r²SCAN", "program": "our DFT code", "energy_above_hull_meV_per_atom": 28, "magnetic_order": "none"}, "run_times": {"this_property": ["Our DFT code, r²SCAN single point with Bader charges (12 atoms, 392 k-points): 14 s on 4 vCPUs (AMD EPYC)."]}}